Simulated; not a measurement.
{"formula": "ThPtIn", "space_group": "P-62m", "property": "electric field gradients and quadrupole couplings", "method": {"name": "r²SCAN", "program": "dft", "known_error": "In our tests on 74 crystals, 83 quadrupole couplings of various elements lay typically 10% from the measured ones, and within 25% four times in five, though small ones can be far off."}, "notes": ["Spin–orbit coupling is left out, which can move the gradients at and beside Th, Pt and In. In our tests it moved some heavy elements' by next to nothing, and Bi's in Bi₂Se₃ by over half."], "caution": "Some of these results are doubtful; see the notes after them.", "values": {"sites": null}, "structure": {"cell": {"a": 7.6, "c": 4.192}, "sites": [["Th", "3f", 0.413, 0, 0], ["Pt", "1a", 0, 0, 0], ["Pt", "2d", "1/3", "2/3", 0.5], ["In", "3g", 0.7528, 0, 0.5]], "relaxed_in": "r²SCAN", "starting_structure": "a calculated one from the Open Quantum Materials Database"}, "ground_state": {"method": "r²SCAN", "program": "dft", "energy_above_hull_meV_per_atom": 0, "magnetic_order": "none"}, "notes_on_the_results": {"notes": ["The gradients are for atoms at rest. Vzz is the tensor's principal value of largest size, in 10²¹ V/m², and η its asymmetry. A site's number counts its element's sites in the structure's order. None is given as a value, since a gradient at Pt didn't settle.", "The gradient at Pt1 didn't settle, since its Vzz of about −0.56 changes by 0.16 on a coarser mesh of k-points.", "At Pt2, Vzz = +35.9 along c and η = 0.", "By Löwdin's projections, Pt2's d orbitals hold 8.87 electrons, and dxy + dx²−y² − (dxz + dyz)/2 − dz² is +0.05, with z along the axis of Vzz. These counts move charge from anions to cations, so they compare only between sites with like neighbours, and to about 0.03 electron. A positive imbalance makes Vzz more positive, but uneven p orbitals, which aren't counted, often outweigh it.", "Vzz at other sites: Th −12.5, In +5.34 (with η = 0.89, so of unsure sign).", "At another element's site that isn't called unsure, a coarser mesh of k-points may change the gradient by up to a quarter, or by 0.04 × 10²¹ V/m² where it is small."]}, "run_times": {"this_property": ["r²SCAN single point with electric field gradients (9 atoms, 2,420 k-points, 800 eV cutoff): 72 s on 16 vCPUs (AMD EPYC).", "r²SCAN single point with electric field gradients (9 atoms, 1,215 k-points, 800 eV cutoff): 2.3 min on 4 vCPUs (AMD EPYC).", "r²SCAN single point (9 atoms, 588 k-points): 37 s on 4 vCPUs (AMD EPYC).", "Together these used 31 vCPU-minutes."]}}